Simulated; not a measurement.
{"formula": "HgZn2Se3", "space_group": "Cc", "property": "point defect", "of": {"defect": "Hg vacancy"}, "method": {"name": "r²SCAN+rVV10 supercell at one k-point, searched from several starting structures in PBEsol, corrected for its size, and set against HSE06's band edges", "program": "VASP 6.6.1, with our DFT code for the band edges and the permittivity, and pydefect 0.10.1 for the correction", "known_error": "This sort of defect wasn't checked systematically, but donors' levels deeper than 0.1 eV were 0.4 eV from measured ones on average, and anion vacancies' 0.6 eV; formation energies were 0.5 eV off for Schottky and Frenkel pairs, nearly all in halides, and a like calculation of neutral oxygen vacancies was 0.8 eV off."}, "notes": ["Charges from +2 to −2 were calculated, in a supercell of 48 atoms whose images lie 10.8 Å apart. There, at one mean-value k-point, away from Γ, VASP relaxed 32 defect structures with PBEsol, and then, with r²SCAN+rVV10, the best at each charge that the defect held. A relaxation stops, often at its first step in the second functional, once it is predicted to gain under 4 meV more in the first or 8 meV in the second, and that gain is counted. One that runs out of steps may have up to 50 meV left. The size correction (after Kumagai and Oba) uses a static permittivity of 12.6 to 13.4 by axis.", "The remaining notes are on the crystal's structure and ground state.", "Without spin–orbit coupling, a narrow gap in r²SCAN+rVV10 of a compound of Sb, Te, Hg or Tl can be too wide as well as too narrow.", "With spin–orbit coupling a gap in r²SCAN+rVV10 is usually too narrow, so it needn't be nearer the real one than the gap without."], "caution": "Some of these results are doubtful; see the notes after them.", "structure": {"cell": {"a": 7.094, "b": 12.335, "c": 7.073, "beta": 109.09}, "sites": [["Hg", "4a", 0, 0.0873, 0], ["Zn", "4a", 0.0025, 0.417, 0.0037], ["Zn", "4a", 0.0034, 0.2545, 0.5056], ["Se", "4a", 0.1055, 0.4184, 0.3698], ["Se", "4a", 0.1379, 0.2629, 0.8726], ["Se", "4a", 0.1405, 0.0947, 0.3961]], "relaxed_in": "r²SCAN+rVV10", "starting_structure": "a calculated one from the Alexandria database"}, "values": {"host_band_gap_eV": 1.44, "stable_charges": [2, 0, -2], "transition_levels": [{"charges": "+2/0", "above_valence_band_eV": 0.17, "below_conduction_band_eV": 1.26}, {"charges": "0/-2", "above_valence_band_eV": 0.35, "below_conduction_band_eV": 1.08}], "formation_energy_with_fermi_level_at_valence_band_top_eV": {"+2": 1.7, "+1": 2.74, "0": 2.05, "-2": 2.76}, "formation_energy_with_fermi_level_in_mid_gap_eV": 1.32, "growth_for_these_energies": {"favours_the_defect": "most", "chemical_potentials_from_elements_at_0_K_eV": {"Hg": -0.51}, "in_equilibrium_with": ["the phases into which the crystal would decompose, in its place", "elemental Se", "solid HgSe from the Materials Project"]}, "opposite_growth": {"chemical_potentials_from_elements_at_0_K_eV": {"Hg": 0.0}, "in_equilibrium_with": ["the phases into which the crystal would decompose, in its place", "elemental Hg"], "adds_to_formation_energy_eV": 0.51}}, "ground_state": {"method": "r²SCAN+rVV10", "program": "our DFT code", "energy_above_hull_meV_per_atom": 15, "magnetic_order": "none"}, "notes_on_the_results": {"notes": ["Aligned by the mean electrostatic potential, HSE06's valence-band top lies 0.29 eV below r²SCAN+rVV10's, and its conduction-band bottom 0.28 eV above r²SCAN+rVV10's, whose gap is 0.87 eV with the supercell's settings. These values leave out spin–orbit coupling, which narrows the ground state's gap by 0.11 eV. Unless it is said below, a deep level stays put while those edges move, so its depth changes by that edge's shift.", "The level (+2/0) takes more than one electron at once (negative U), and there the charge +1 lies 0.86 eV higher. The level (0/−2) takes more than one electron at once (negative U), and there the charge −1 lies 0.20 eV higher by a hydrogen-like estimate.", "At a charge of −2, its 4 nearest Se (at first 2.65 Å away) move about 0.3 Å inwards. At a charge of 0, one Se atom nearby moves 1.0 Å towards the site, and then has 1 Se at 2.45 Å and 2 Zn at 2.49 to 2.52 Å, while one other Se atom moves 0.7 Å towards the site. At a charge of +2, one Se atom nearby moves 3.3 Å, into the empty site, and then has 3 Se at 2.51 to 2.65 Å.", "These energies put the crystal 15 meV per atom above its competing phases of other formulas, which is within the functional's error, so it is taken as level with them, which narrows the chemical potentials' range or fixes them.", "At a charge of 0 or above, the vacancy's holes can bond the anions around it in many ways. So further starting structures brought those anions together, or moved one towards the empty site. The most promising new structures, if any, were also relaxed in r²SCAN+rVV10, and count where it finds them clearly lower. A still lower one isn't ruled out. That near the valence-band top, and at so high a charge, (+2/0) may not lie in the gap at all, given the error of the correction for the cell's size.", "With the Fermi level less than 0.06 eV below the conduction-band bottom its energy is below zero, so it would form until it had pushed the Fermi level back.", "The level (+2/0) lies inside r²SCAN's own valence band, and would leave the gap if it moved with that edge to HSE06's. At a charge of +2 it has in effect become Se on Hg's site beside a vacancy of Se. No barrier to that change was calculated, so a plain vacancy may persist, with other levels. Only the nearest neighbours are listed, so longer bonds may be left out."]}, "run_times": {"this_property": ["Our DFT code, r²SCAN single point, 2 runs (12 atoms): 14 s (36 k-points) and 34 s (135 k-points) on 4 vCPUs (AMD EPYC).", "Our DFT code, r²SCAN single point with band energies (12 atoms, 100 k-points, bands at 150 k-points): 22 s on 16 vCPUs (AMD EPYC).", "Our DFT code, r²SCAN single point with band energies, 2 runs (12 atoms): 22 s (4×4×4 k-mesh, bands at 4 k-points) and 26 s (100 k-points, bands at 5 k-points) on 4 vCPUs (AMD EPYC).", "Our DFT code, HSE06 single point (12 atoms, 4×4×4 k-mesh): 2.6 min on 16 vCPUs (AMD EPYC).", "Our DFT code, r²SCAN DFPT Γ-point phonons, permittivity and Born charges with their ground state (12 atoms, 100 k-points, further k-points of its own for the field's response): 3.1 min on 16 vCPUs (AMD EPYC).", "pydefect, finite-size charge corrections, 22 runs: 2 to 3 s each on 4 vCPUs, summing to 57 s.", "Its runs, timed or not, include those on the perfect crystal, and any on an element, but not those behind its hull of competing phases."]}}